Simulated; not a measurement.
{"formula": "CsCuPu2S4", "space_group": "Cmcm", "property": "relaxed structure and formation energy", "method": {"name": "r²SCAN", "program": "dft", "known_error": "On compounds of Pa to Cm in our tests, with or without rVV10, it missed over 50 measured formation enthalpies by 0.07 to 0.08 eV per atom and 147 volumes by 2.2% on average."}, "notes": ["A learned potential took the relaxation's first steps, and DFT finished it. No distortion of lower symmetry was looked for, except any that an order of spins or orbitals brings, so the crystal may be unstable against one.", "The values with spin–orbit coupling rest on a further run, with no atom moved and the spins started along c. All the others leave it out. With Pa to Cm we haven't tested the coupling's effect on the formation energy against measurement, and it can differ much between functionals and between programs.", "The hull is built from a list of measured and predicted phases of these elements, in the same method. Most of those were relaxed by a learned potential and then loosely by DFT, which in a few left the potential's cell as it was.", "In our tests the cohesive energies of 22 transition metals missed by 0.4 eV per atom on average, and a compound carries its elements' errors in proportion.", "In our tests the cohesive energies of Th to Cm missed by up to 1 eV per atom.", "The density takes Pu's mass number as 244.", "A label such as S1 counts that element's sites, in the structure's order.", "The formation energy is relative to bcc Cs, fcc Cu, distorted δ-Pu (not its usual form, antiferromagnetic in r²SCAN, unlike the real metal) and orthorhombic S₈.", "Our list of phases has no other structure of this formula, so none was compared.", "A partly filled 5f shell has several states in r²SCAN, and a calculation can end in one that is up to 0.1 eV per atom above the lowest, with another gap and another ranking of the magnetic orders.", "The moments on plutonium are the spins alone, without the orbital moment, which opposes the spin and is usually as large or larger. The real moments on plutonium, and their order, may be quite different, or they may vanish. With five 5f electrons plutonium's real moment is about 1 μB at most, and with six it is zero, so a larger spin here doesn't mean a larger real moment.", "Plutonium has no stable isotope, so this crystal is radioactive.", "r²SCAN can choose the wrong magnetic order, or give one to a crystal that really has none."], "caution": "Some of these results are doubtful; see the notes after them.", "structure": {"cell": {"a": 4.063, "b": 14.421, "c": 13.909}, "sites": [["Cs", "4c", 0, 0.1049, 0.25], ["Cu", "4c", 0, 0.8318, 0.25], ["Pu", "8f", 0, 0.3676, 0.0584], ["S", "4a", 0, 0, 0], ["S", "4c", 0, 0.4166, 0.25], ["S", "8f", 0, 0.2536, 0.6081]], "relaxed_in": "r²SCAN", "before_relaxation": {"source": "a calculated one from the Alexandria database", "space_group": "Cmcm", "cell": {"a": 4.047, "b": 14.158, "c": 13.827}, "sites": [["Cs", "4c", 0, 0.1034, 0.25], ["Cu", "4c", 0, 0.8306, 0.25], ["Pu", "8f", 0, 0.3665, 0.0579], ["S", "4a", 0, 0, 0], ["S", "4c", 0, 0.4145, 0.25], ["S", "8f", 0, 0.2551, 0.6061]]}}, "values": {"formation_energy_eV_per_atom": -1.752, "energy_above_hull_meV_per_atom": 0, "cohesive_energy_eV_per_atom": 4.61, "band_gap_eV": 0.08, "gap_is_direct": false, "least_direct_gap_eV": 0.11, "density_g_per_cm3": 6.62, "volume_Å3_per_atom": 25.47, "magnetic_order": "ferromagnetic", "kind_of_order_is_decided_in_this_method": false, "net_moment_μB_per_formula_unit": 10.0, "formation_energy_with_spin_orbit_eV_per_atom": -1.726, "band_gap_with_spin_orbit_eV": 0.0, "dimensions_of_bonding": 3, "is_polar": false, "nearest_neighbours_Å": {"Cu–S": 2.33, "Pu–S": 2.76, "Cs–S": 3.39}, "neighbours": {"Cs": "8 S (2 at 3.39, 4 at 3.49 and 2 at 3.79 Å) [1 more S at 4.49 Å]", "Cu": "4 S (2 at 2.33 and 2 at 2.37 Å) [CuS₄ tetrahedron, angles 106 to 118°]", "Pu": "6 S at 2.76 to 2.90 Å [PuS₆ octahedron, angles 81 to 99°]", "S1": "4 Pu at 2.90 Å and 2 Cs at 3.79 Å", "S2": "2 Cu at 2.37 Å (118° apart), 2 Pu at 2.76 Å and 2 Cs at 3.39 Å", "S3": "1 Cu at 2.33 Å, 3 Pu (2 at 2.77 and 1 at 2.84 Å) and 2 Cs at 3.49 Å"}, "shortest_distances_of_other_pairs_Å": {"Cu–Pu": 3.39, "Cs–Cu": 3.85}, "lowest_mixture_of_other_formulas": [{"formula": "CsCuPuS3", "space_group": "Cmcm", "share_of_atoms": 0.375, "formation_energy_eV_per_atom": -1.531, "structure_is_by_analogy": true}, {"formula": "Pu2S3", "space_group": "Pnma", "share_of_atoms": 0.312, "formation_energy_eV_per_atom": -2.167, "structure_is_by_analogy": true}, {"formula": "CsPuS2", "space_group": "R-3m", "share_of_atoms": 0.25, "formation_energy_eV_per_atom": -1.96, "structure_is_by_analogy": true}, {"formula": "Cu", "share_of_atoms": 0.062}], "energy_above_that_mixture_meV_per_atom": -10}, "notes_on_the_results": {"notes": ["Through its 4 S, Cu shares edges with 4 Pu, and corners with 2 Cu (Cu–S–Cu 118°) and 2 Pu. Through its 6 S, Pu shares edges with 2 Cu and 5 Pu, and corners with 1 Cu and 3 Pu (Pu–S–Pu 150 to 180°). That count leaves out Cs.", "The magnetic order is undecided, since the lowest states are too close to rank with confidence.", "The gap depends on the order: in r²SCAN and on the same k-points, another state, with opposed spins and no net moment, has a gap of 0.54 eV.", "The band gap is indirect, from Γ to the zone-boundary point k = (0, 1, 0). Both edges of the gap belong to the majority spin. The least direct gap within one spin lies at Γ. r²SCAN puts the filled 5f levels of plutonium too high and the empty ones too low, so the real gap may be much wider than r²SCAN's. Here k is in the reciprocal axes of the conventional cell.", "With spin–orbit coupling any gap is at most 0.03 eV.", "A run with spin–orbit coupling can settle in several states, so it was started both afresh and from the saved density of a run without the coupling. The start from the density gives the values with the coupling, since it ended 64 meV per Pu atom below the fresh start, which had no gap, or one under 0.05 eV. These starts can't rule out a still lower state. Each run that read the density was on the DFT code, and its time includes a repeat of the run that saved it."]}, "run_times": {"relaxation_and_ground_state": ["The learned potential PET-OMat, first guess at the structure, which DFT may not use (16 atoms): 7 s on 4 vCPUs (Intel Xeon).", "r²SCAN single point (16 atoms, 24 k-points, spin-polarised): 2.9 min on 4 vCPUs (Intel Xeon).", "r²SCAN single point, 16 runs (spin-polarised): from 51 s (16 atoms, 180 k-points, light settings) to 8.2 min (32 atoms, 120 k-points) on 16 vCPUs, summing to 45 min.", "r²SCAN relaxation (16 atoms, 96 k-points, spin-polarised, 7 steps): 2.7 min on 16 vCPUs (AMD EPYC).", "r²SCAN single point with band energies, 3 runs (16 atoms, spin-polarised): from 55 s (80 k-points, bands at 12 k-points) to 2.7 min (240 k-points, bands at 131 k-points) on 16 vCPUs (Intel Xeon), summing to 5.4 min.", "r²SCAN+SOC single point with band energies, 2 runs (16 atoms, 80 k-points, bands at 12 k-points): 19 to 37 min each on 16 vCPUs (Intel Xeon).", "Together these used 29 vCPU-hours."]}}